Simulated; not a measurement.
{"formula": "Sr4MnTi3O12", "space_group": "Im-3m", "property": "Bader charges", "method": {"name": "r²SCAN+U (U = 1.7 eV on Mn and 1.4 eV on Ti), with Bader's analysis of the density", "program": "our DFT code", "known_error": "In our tests on over 100 crystals, our DFT code's and VASP's mean charges of an element differed by 0.01 e in the median, and by about 0.3 e at most, in perchlorates, where our DFT code's match a calculation with all the electrons."}, "notes": ["Sites are numbered by element in the order of the structure's list, and are given only where an element's atoms differ by 0.05 e or more.", "A Bader charge is not an oxidation state: in a salt it's usually smaller, and in an alloy it also counts how the atoms share the space.", "Our own script averages the atoms' charges, and gives any maximum of the density on a bond between two like atoms of a non-metal or metalloid to those atoms.", "The remaining notes are on the crystal's structure and ground state.", "In our tests on oxides, the gap in r²SCAN with a U missed measured ones by 0.5 eV on average, and was about as often too wide as too narrow.", "r²SCAN+U can choose the wrong magnetic order, or give one to a crystal that really has none."], "structure": {"cell": {"a": 7.763}, "sites": [["Sr", "8c", 0.25, 0.25, 0.25], ["Mn", "2a", 0, 0, 0], ["Ti", "6b", 0, 0.5, 0.5], ["O", "12d", 0.25, 0, 0.5], ["O", "12e", 0.2462, 0, 0]], "relaxed_in": "r²SCAN+U (U = 1.7 eV on Mn and 1.4 eV on Ti)", "starting_structure": "a calculated one from the Alexandria database"}, "values": {"mean_charges_e": {"Sr": 1.63, "Mn": 2.03, "Ti": 2.37, "O": -1.31}, "charges_of_unlike_sites_e": {"O1": -1.33, "O2": -1.28}, "mean_basin_volumes_Å3": {"Sr": 15.3, "Mn": 6.6, "Ti": 6.6, "O": 12.2}}, "ground_state": {"method": "r²SCAN+U", "program": "our DFT code", "energy_above_hull_meV_per_atom": 3, "magnetic_order": "antiferromagnetic"}, "run_times": {"this_property": ["Our DFT code, r²SCAN+U single point with Bader charges (40 atoms, 108 k-points, spin-polarised): 63 s on 16 vCPUs (AMD EPYC)."]}}